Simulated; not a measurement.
{"formula": "In8IrO8", "space_group": "Fm-3m", "property": "surface energy and work function", "of": {"face": "(3 3 1)", "termination": "O, with half a plane of In at 0.15 Å, O at 0.63 Å, 2 O at 1.09 Å, half a plane of In at 1.36 Å and Ir at 1.96 Å beneath it as cut"}, "method": {"name": "r²SCAN on a slab", "program": "dft", "known_error": "In our r²SCAN tests, work functions were 0.2 eV too low on average and up to 0.7 (37 faces of 16 crystals), and five elements' mean surface energies within 21% of measurement; compounds' are untested."}, "notes": ["The surface stress is rough: in our test on one face of a metal, it went from 0.8 to 1.9 N/m with the mesh and the thickness.", "The cut isn't flat, but goes round some atoms.", "The cut breaks 15.7 In–O (2.25 Å) bonds per nm², for the two new faces together.", "The slab is bare and stoichiometric. A learned potential (PET-OMat) chose its cut and starting positions, from which r²SCAN relaxed it. A reconstruction may have been missed, and no other thickness was tried.", "The values leave out spin–orbit coupling.", "The remaining notes are on the crystal's structure and ground state.", "Without a U, r²SCAN can turn an insulating oxide or halide with moments into a metal.", "r²SCAN can give a metal moments that are too large, or that the real one lacks, and can choose the wrong order."], "caution": "Some of these results are doubtful; see the notes after them.", "values": {"surface_energy_J_per_m2": 0.71, "work_function_eV": 5.2, "tensile_surface_stress_averaged_over_directions_N_per_m": 0.8, "outer_atoms_move_out_from_slab_middle_A": {"O": 0.06}}, "structure": {"cell": {"a": 10.26}, "sites": [["In", "8c", 0.25, 0.25, 0.25], ["In", "24e", 0.2557, 0, 0], ["Ir", "4a", 0, 0, 0], ["O", "32f", 0.3662, 0.3662, 0.3662]], "relaxed_in": "r²SCAN", "starting_structure": "a guess, made by putting other elements into another crystal's structure, and relaxing or resizing it with learned potentials", "slab": {"atoms": 85, "thickness_A": 11.8, "surface_cell": {"a": 7.25, "b": 16.22, "gamma": 77.1}}}, "ground_state": {"method": "r²SCAN", "program": "dft", "energy_above_hull_meV_per_atom": 47, "magnetic_order": "ferromagnetic", "kind_of_order_is_decided_in_this_method": false}, "notes_on_the_results": {"notes": ["The slab loses the crystal's weak moments, of up to 0.05 μB, so its energy is counted from the crystal without them. A run can lose moments even where they would lower its energy, so a slab with moments may be lower.", "The remaining notes are on the crystal's structure and ground state.", "The ground state's Fermi level lies less than 0.1 eV below a gap of about 1.0 eV, with 1 hole between them for every 17 atoms."]}, "run_times": {"this_property": ["The learned potential PET-OMat, first guess at the structure, which DFT may not use (17 atoms): 14 s on 4 vCPUs (AMD EPYC).", "The learned potential PET-OMat, screening and relaxations of candidate slabs, 4 runs: from 83 s (at most 96 atoms, 1 face) to 4.6 min (at most 96 atoms, 7 faces) on 16 vCPUs (AMD EPYC), summing to 13 min.", "r²SCAN relaxation in a fixed cell, 5 runs (spin-polarised, cell with vacuum): from 30 s (34 atoms, 25 k-points, 5 steps) to 13 min (85 atoms, 15 k-points, 9 steps) on 16 vCPUs (AMD EPYC), summing to 28 min.", "r²SCAN single point, 7 runs: from 34 s (34 atoms, 64 k-points, spin-polarised, cell with vacuum) to 3.2 min (85 atoms, 32 k-points, cell with vacuum) on 16 vCPUs (AMD EPYC), summing to 11 min.", "Together these used 14 vCPU-hours.", "These runs were for 3 cuts of its faces together."]}}